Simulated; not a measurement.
{"formula": "MgScGaS4", "space_group": "Pnma", "property": "core-level binding energy in X-ray photoemission", "of": {"line": "Ga 2p3/2"}, "method": {"name": "HSE06 without the valence electrons' spin–orbit coupling, with a core electron taken out of one atom in a supercell of 56 atoms, and the valence electrons relaxed (ΔSCF)", "program": "dft", "known_error": "In our tests without moments, this calculation in HSE06 put 15 measured lines of elements past Ti too low by 0.4 to 2.8 eV, so only differences between one element's crystals should be set against measurements."}, "notes": ["The hole leaves the supercell charged. The DFT code adds 0.33 eV for its periodic images, with the electrons' permittivity of 5.1 to 6.1 that it gives in r²SCAN.", "Counted from the valence band's top, an energy tells as much of that top as of the atom's charge, and a spectrum that is counted from the Fermi level would lie higher.", "The energies are the calculation's own, with no measured line to set their scale. In the supercell, the DFT code's search for a lower state of the electrons was off. Satellites, vibrations and surfaces are left out.", "The remaining notes are on the crystal's structure and ground state.", "The gap in r²SCAN is typically 20 to 30% too narrow, by our tests."], "structure": {"cell": {"a": 12.864, "b": 7.454, "c": 6.085}, "sites": [["Mg", "4c", 0.234, 0.25, 0.4941], ["Sc", "4a", 0, 0, 0], ["Ga", "4c", 0.4098, 0.25, 0.9093], ["S", "4c", 0.0731, 0.25, 0.7494], ["S", "4c", 0.4095, 0.25, 0.2781], ["S", "8d", 0.1657, 0.5101, 0.2437]], "relaxed_in": "r²SCAN", "starting_structure": "a calculated one from the Open Quantum Materials Database"}, "values": {"binding_energy_from_the_valence_band_top_eV": 1113.25, "counted_from": "the valence band's top"}, "ground_state": {"method": "r²SCAN", "program": "dft", "energy_above_hull_meV_per_atom": 0, "magnetic_order": "none"}, "notes_on_the_results": {"notes": ["The same calculation in plain r²SCAN gives 1119.01 eV. Part of that difference is the core's own, and alike in all of the element's crystals."]}, "run_times": {"this_property": ["HSE06 single point (28 atoms, 8 k-points): 25 s on 16 vCPUs (AMD EPYC).", "r²SCAN DFPT permittivity and Born charges with their ground state (28 atoms, 36 k-points, further k-points of its own for the field's response): 69 s on 16 vCPUs (AMD EPYC).", "pydefect, image-charge correction: 1 s on 4 vCPUs (AMD EPYC).", "HSE06 ΔSCF core-level binding energy from a ground state and a spin-polarised core-hole run (56 atoms, 4 k-points): 8.0 min on 32 vCPUs (AMD EPYC).", "r²SCAN single point (28 atoms, 8 k-points): 15 s on 4 vCPUs (AMD EPYC).", "r²SCAN ΔSCF core-level binding energy from a ground state and a spin-polarised core-hole run (56 atoms, 4 k-points): 37 s on 16 vCPUs (AMD EPYC).", "Together these used 4.9 vCPU-hours."]}}